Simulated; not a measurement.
{"series": "The cleavage of bcc V", "what_changes": "the plane", "about": "These values are gathered from the members' own records, and the series may have further members that aren't given here. A pair of members is compared in the methods that have both. The methods disagree on it if two put it in opposite orders, each by more than any stated margin, and it's otherwise too close to tell if one is within that margin. Signs are counted likewise. A percentage is null where the mean size is within the margin. Agreement between methods doesn't show that they're right.", "quantities": [{"quantity": "the lowest relaxed work of separation, in J/m²", "methods_and_checks": ["The work of separation is the energy to part the crystal at a cut, per unit area, and so is the sum of the two new faces' energies. The rigid one moves the two sides apart with no atom relaxed, and the traction is its slope with the opening. r²SCAN relaxed a member in VASP 6.6.1 (a patched build), and any other functional is a single point on its structures, strained to its own lattice but for HSE06 and r²SCAN+rVV10. The main method missed its check against published measurements, most of them taken from abstracts or at second hand: Griffith's toughness was off by 64% (1.3 MPa√m) at the median of 12 measured planes of metallic crystals, and too low in 9, as plastic flow adds to the real one, and the order was right in 60% of the pairs whose measurements differ by over 30%. The plane of lowest toughness was one that is seen to cleave most readily in 36 of 47 crystals."], "members": [{"member": "(1 1 0)", "note": "From either of two starts, a single point for PBEsol's value kept under half the moments of the state that it repeats, so it may be another magnetic state's. From either of two starts, a single point for RPBE's value kept under half the moments of the state that it repeats, so it may be another magnetic state's. r²SCAN gave the host's atoms at the faces moments of up to 0.86 μB, though the crystal isn't a magnet. It tends to overstate metals' magnetism.", "r2SCAN": 5.26, "PBEsol": 5.36, "RPBE": 4.52, "r2SCAN+rVV10": 5.8}, {"member": "(1 0 0)", "note": "From either of two starts, a single point for PBEsol's value kept under half the moments of the state that it repeats, so it may be another magnetic state's. From either of two starts, a single point for RPBE's value kept under half the moments of the state that it repeats, so it may be another magnetic state's. r²SCAN gave the host's atoms at the faces moments of up to 1.44 μB, though the crystal isn't a magnet. It tends to overstate metals' magnetism.", "r2SCAN": 5.09, "PBEsol": 5.41, "RPBE": 4.45, "r2SCAN+rVV10": 5.64}, {"member": "(2 1 1)", "r2SCAN": 5.91, "PBEsol": 6.04, "RPBE": 5.08, "r2SCAN+rVV10": 6.47}], "agreement": {"margin": 0.03, "all methods": {"on_each_member's_sign": {"agree": 3, "disagree": 0}, "on_each_pair's_order": {"agree": 2, "disagree": 1}}, "PBEsol against r2SCAN": {"on_each_member's_sign": {"agree": 3, "disagree": 0}, "on_each_pair's_order": {"agree": 2, "disagree": 1}, "mean_difference": 0.183, "mean_absolute_difference_as_percent_of_the_mean_size": 3.4, "mean_absolute_difference_in_changes_between_members_as_percent_of_their_mean_size": 26.8}, "RPBE against r2SCAN": {"on_each_member's_sign": {"agree": 3, "disagree": 0}, "on_each_pair's_order": {"agree": 3, "disagree": 0}, "mean_difference": -0.737, "mean_absolute_difference_as_percent_of_the_mean_size": 13.6, "mean_absolute_difference_in_changes_between_members_as_percent_of_their_mean_size": 23.2}, "r2SCAN+rVV10 against r2SCAN": {"on_each_member's_sign": {"agree": 3, "disagree": 0}, "on_each_pair's_order": {"agree": 3, "disagree": 0}, "mean_difference": 0.55, "mean_absolute_difference_as_percent_of_the_mean_size": 10.1, "mean_absolute_difference_in_changes_between_members_as_percent_of_their_mean_size": 2.4}}}, {"quantity": "the rigid work of separation, in J/m²", "methods_and_checks": ["The work of separation is the energy to part the crystal at a cut, per unit area, and so is the sum of the two new faces' energies. The rigid one moves the two sides apart with no atom relaxed, and the traction is its slope with the opening. r²SCAN relaxed a member in VASP 6.6.1 (a patched build), and any other functional is a single point on its structures, strained to its own lattice but for HSE06 and r²SCAN+rVV10. The main method missed its check against published measurements, most of them taken from abstracts or at second hand: Griffith's toughness was off by 64% (1.3 MPa√m) at the median of 12 measured planes of metallic crystals, and too low in 9, as plastic flow adds to the real one, and the order was right in 60% of the pairs whose measurements differ by over 30%. The plane of lowest toughness was one that is seen to cleave most readily in 36 of 47 crystals."], "members": [{"member": "(1 1 0)", "note": "From either of two starts, a single point for PBEsol's value kept under half the moments of the state that it repeats, so it may be another magnetic state's. From either of two starts, a single point for RPBE's value kept under half the moments of the state that it repeats, so it may be another magnetic state's. r²SCAN gave the host's atoms at the faces moments of up to 0.86 μB, though the crystal isn't a magnet. It tends to overstate metals' magnetism.", "r2SCAN": 5.35, "PBEsol": 5.5, "RPBE": 4.66, "r2SCAN+rVV10": 5.92}, {"member": "(1 0 0)", "note": "From either of two starts, a single point for PBEsol's value kept under half the moments of the state that it repeats, so it may be another magnetic state's. From either of two starts, a single point for RPBE's value kept under half the moments of the state that it repeats, so it may be another magnetic state's. r²SCAN gave the host's atoms at the faces moments of up to 1.44 μB, though the crystal isn't a magnet. It tends to overstate metals' magnetism.", "r2SCAN": 5.24, "PBEsol": 5.83, "RPBE": 4.82, "r2SCAN+rVV10": 5.82}, {"member": "(2 1 1)", "r2SCAN": 6.28, "PBEsol": 6.38, "RPBE": 5.39, "r2SCAN+rVV10": 6.85}], "agreement": {"margin": 0.03, "all methods": {"on_each_member's_sign": {"agree": 3, "disagree": 0}, "on_each_pair's_order": {"agree": 2, "disagree": 1}}, "PBEsol against r2SCAN": {"on_each_member's_sign": {"agree": 3, "disagree": 0}, "on_each_pair's_order": {"agree": 2, "disagree": 1}, "mean_difference": 0.28, "mean_absolute_difference_as_percent_of_the_mean_size": 5.0, "mean_absolute_difference_in_changes_between_members_as_percent_of_their_mean_size": 47.1}, "RPBE against r2SCAN": {"on_each_member's_sign": {"agree": 3, "disagree": 0}, "on_each_pair's_order": {"agree": 2, "disagree": 1}, "mean_difference": -0.667, "mean_absolute_difference_as_percent_of_the_mean_size": 11.9, "mean_absolute_difference_in_changes_between_members_as_percent_of_their_mean_size": 45.2}, "r2SCAN+rVV10 against r2SCAN": {"on_each_member's_sign": {"agree": 3, "disagree": 0}, "on_each_pair's_order": {"agree": 3, "disagree": 0}, "mean_difference": 0.573, "mean_absolute_difference_as_percent_of_the_mean_size": 10.2, "mean_absolute_difference_in_changes_between_members_as_percent_of_their_mean_size": 1.0}}}, {"quantity": "the peak of the rigid traction, in GPa", "methods_and_checks": ["The work of separation is the energy to part the crystal at a cut, per unit area, and so is the sum of the two new faces' energies. The rigid one moves the two sides apart with no atom relaxed, and the traction is its slope with the opening. r²SCAN relaxed a member in VASP 6.6.1 (a patched build), and any other functional is a single point on its structures, strained to its own lattice but for HSE06 and r²SCAN+rVV10. The main method missed its check against published measurements, most of them taken from abstracts or at second hand: Griffith's toughness was off by 64% (1.3 MPa√m) at the median of 12 measured planes of metallic crystals, and too low in 9, as plastic flow adds to the real one, and the order was right in 60% of the pairs whose measurements differ by over 30%. The plane of lowest toughness was one that is seen to cleave most readily in 36 of 47 crystals."], "members": [{"member": "(1 1 0)", "note": "From either of two starts, a single point for PBEsol's value kept under half the moments of the state that it repeats, so it may be another magnetic state's. From either of two starts, a single point for RPBE's value kept under half the moments of the state that it repeats, so it may be another magnetic state's. r²SCAN gave the host's atoms at the faces moments of up to 0.86 μB, though the crystal isn't a magnet. It tends to overstate metals' magnetism.", "r2SCAN": 30.9, "PBEsol": 31.6, "RPBE": 27.2, "r2SCAN+rVV10": 32.3}, {"member": "(1 0 0)", "note": "From either of two starts, a single point for PBEsol's value kept under half the moments of the state that it repeats, so it may be another magnetic state's. From either of two starts, a single point for RPBE's value kept under half the moments of the state that it repeats, so it may be another magnetic state's. r²SCAN gave the host's atoms at the faces moments of up to 1.44 μB, though the crystal isn't a magnet. It tends to overstate metals' magnetism.", "r2SCAN": 26.4, "PBEsol": 32.5, "RPBE": 24.8, "r2SCAN+rVV10": 27.8}, {"member": "(2 1 1)", "r2SCAN": 32.4, "PBEsol": 33.3, "RPBE": 28.6, "r2SCAN+rVV10": 33.8}], "agreement": {"margin": 0.3, "all methods": {"on_each_member's_sign": {"agree": 3, "disagree": 0}, "on_each_pair's_order": {"agree": 2, "disagree": 1}}, "PBEsol against r2SCAN": {"on_each_member's_sign": {"agree": 3, "disagree": 0}, "on_each_pair's_order": {"agree": 2, "disagree": 1}, "mean_difference": 2.57, "mean_absolute_difference_as_percent_of_the_mean_size": 8.6, "mean_absolute_difference_in_changes_between_members_as_percent_of_their_mean_size": 90.0}, "RPBE against r2SCAN": {"on_each_member's_sign": {"agree": 3, "disagree": 0}, "on_each_pair's_order": {"agree": 3, "disagree": 0}, "mean_difference": -3.03, "mean_absolute_difference_as_percent_of_the_mean_size": 10.1, "mean_absolute_difference_in_changes_between_members_as_percent_of_their_mean_size": 36.7}, "r2SCAN+rVV10 against r2SCAN": {"on_each_member's_sign": {"agree": 3, "disagree": 0}, "on_each_pair's_order": {"agree": 3, "disagree": 0}, "mean_difference": 1.4, "mean_absolute_difference_as_percent_of_the_mean_size": 4.7, "mean_absolute_difference_in_changes_between_members_as_percent_of_their_mean_size": 0.0}}}, {"quantity": "Griffith's toughness at its least, in MPa√m", "methods_and_checks": ["The work of separation is the energy to part the crystal at a cut, per unit area, and so is the sum of the two new faces' energies. The rigid one moves the two sides apart with no atom relaxed, and the traction is its slope with the opening. r²SCAN relaxed a member in VASP 6.6.1 (a patched build), and any other functional is a single point on its structures, strained to its own lattice but for HSE06 and r²SCAN+rVV10. The main method missed its check against published measurements, most of them taken from abstracts or at second hand: Griffith's toughness was off by 64% (1.3 MPa√m) at the median of 12 measured planes of metallic crystals, and too low in 9, as plastic flow adds to the real one, and the order was right in 60% of the pairs whose measurements differ by over 30%. The plane of lowest toughness was one that is seen to cleave most readily in 36 of 47 crystals."], "members": [{"member": "(1 1 0)", "note": "From either of two starts, a single point for PBEsol's value kept under half the moments of the state that it repeats, so it may be another magnetic state's. From either of two starts, a single point for RPBE's value kept under half the moments of the state that it repeats, so it may be another magnetic state's. r²SCAN gave the host's atoms at the faces moments of up to 0.86 μB, though the crystal isn't a magnet. It tends to overstate metals' magnetism.", "r2SCAN": 0.65}, {"member": "(1 0 0)", "note": "From either of two starts, a single point for PBEsol's value kept under half the moments of the state that it repeats, so it may be another magnetic state's. From either of two starts, a single point for RPBE's value kept under half the moments of the state that it repeats, so it may be another magnetic state's. r²SCAN gave the host's atoms at the faces moments of up to 1.44 μB, though the crystal isn't a magnet. It tends to overstate metals' magnetism.", "r2SCAN": 0.69}, {"member": "(2 1 1)", "r2SCAN": 0.7}]}]}